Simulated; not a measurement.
{"formula": "BiSe", "space_group": "P-3m1", "property": "lattice thermal conductivity", "of": {"temperature_K": 300}, "method": {"name": "the phonons' Boltzmann equation with three-phonon, four-phonon and isotope scattering but none by electrons, and wave-like tunnelling between branches, on forces from r²SCAN+rVV10", "program": "The DFT code, phono3py 4.13 and FourPhonon 1.3, with our own scripts for the force constants", "known_error": "In our test of r²SCAN+rVV10 near 300 K on 14 crystals of layers or chains, and none of molecules, it was typically a factor of 1.4 from the measured value, and mostly too high. None of those was a metal or a magnet, or held hydrogen."}, "notes": ["The conductivity is a mean over directions, for the perfect lattice as it is at 0 K, whether or not that survives to this temperature.", "The force constants were fitted to the forces in 90 randomly displaced supercells, without the long-range forces of Born charges, which need a gap.", "The strongest bonds set the cubic forces' share, which says little of a loosely held atom.", "The carriers' medians are weighted by the heat that each mode carries, and that of the free path needn't be the product of the other two. These medians follow whichever modes still carry the heat, so more scattering can raise them.", "Branches are counted from the lowest at each wavevector.", "The phonons' mesh has 675 wavevectors, and a listed mode's share of the heat is that of all its equivalent wavevectors together. The modes nearest Γ also stand for the longer waves that the mesh misses, so their shares, and those of the lowest frequencies, depend on the mesh.", "Tunnelling between branches is in the conductivity, and is left out of the shares of the heat and of the medians. Tunnelling isn't calculated again for any figure in grains, with one isotope or without four-phonon scattering.", "The grains' walls are taken to scatter every phonon.", "The heat capacity and the diffusivity too are the vibrations' alone.", "The supercells' electrons are smeared by 0.2 eV, which weakens any anomaly that comes from the Fermi surface.", "Wavevectors q are in the reciprocal axes of the conventional cell.", "The vibrations are calculated without spin–orbit coupling, which can shift them with such heavy atoms."], "caution": "Some of these results are doubtful; see the notes after them.", "values": {"conductivity_W_per_m_K": 1.5, "conductivity_by_axis_W_per_m_K": {"a": 2.0, "b": 2.0, "c": null}, "isotopically_pure_conductivity_W_per_m_K": 1.5, "conductivity_in_100_nm_grains_W_per_m_K": 1.2, "lattice_thermal_diffusivity_mm2_per_s": 1.1, "isochoric_heat_capacity_MJ_per_m3_K": 1.35, "heat_carriers": {"median_free_path_nm": 18, "median_speed_km_per_s": 1.2, "median_lifetime_ps": 15, "percent_of_heat_capacity_that_carries_half_the_heat": 3.1}, "frequency_below_which_heat_is_carried_cm-1": {"50%": 31, "90%": 94}, "percent_of_heat_by_frequency_cm-1": {"0 to 20": 28, "20 to 40": 43, "40 to 60": 12, "60 to 80": 6, "80 to 100": 3, "100 to 120": 4, "over 120": 5}, "percent_of_heat_by_branch": {"1": 15, "2": 19, "3": 10, "4": 8, "5": 9, "6": 5, "7 to 36": 34}, "modes_that_carry_the_most_heat": [{"branch": 2, "at": "q = (1/15, 0, 0)", "equivalent_wavevectors": 6, "frequency_cm-1": 10, "speed_km_per_s": 1.8, "lifetime_ps": 61, "percent_of_heat": 2.8}, {"branch": 5, "at": "q = (0, 1/15, 1/3)", "equivalent_wavevectors": 6, "frequency_cm-1": 19, "speed_km_per_s": 2.3, "lifetime_ps": 40, "percent_of_heat": 2.7}, {"branch": 1, "at": "q = (1/15, 0, 0)", "equivalent_wavevectors": 6, "frequency_cm-1": 9, "speed_km_per_s": 1.6, "lifetime_ps": 52, "percent_of_heat": 2.2}, {"branch": 2, "at": "q = (1/15, 0, 1/3)", "equivalent_wavevectors": 6, "frequency_cm-1": 9, "speed_km_per_s": 1.2, "lifetime_ps": 110, "percent_of_heat": 2.0}, {"branch": 5, "at": "q = (1/15, 0, 0)", "equivalent_wavevectors": 6, "frequency_cm-1": 19, "speed_km_per_s": 2.2, "lifetime_ps": 24, "percent_of_heat": 1.8}, {"branch": 1, "at": "q = (1/15, 1/15, 1/3)", "equivalent_wavevectors": 12, "frequency_cm-1": 14, "speed_km_per_s": 1.4, "lifetime_ps": 39, "percent_of_heat": 1.6}, {"branch": 6, "at": "q = (1/15, 0, 1/3)", "equivalent_wavevectors": 6, "frequency_cm-1": 22, "speed_km_per_s": 2.4, "lifetime_ps": 18, "percent_of_heat": 1.4}, {"branch": 8, "at": "q = (1/15, 1/15, 1/3)", "equivalent_wavevectors": 12, "frequency_cm-1": 32, "speed_km_per_s": 1.9, "lifetime_ps": 17, "percent_of_heat": 1.3}], "heat_capacity_weighted_anharmonic_linewidth_percent_of_frequency": 3.4, "cubic_forces_at_classical_thermal_displacements_percent_of_harmonic": 21, "four_phonon_percent_of_heat_carrying_phonons_scattering": 11, "tunnelling_percent_of_conductivity": 10}, "measured": ["Measured: thermal conductivity 0.6 W/(m K) (300 K, less the electrons' part)."], "structure": {"cell": {"a": 4.211, "c": 23.486}, "sites": [["Bi", "2c", 0, 0, 0.1227], ["Bi", "2d", "1/3", "2/3", 0.2838], ["Bi", "2d", "1/3", "2/3", 0.5375], ["Se", "2c", 0, 0, 0.3495], ["Se", "2d", "1/3", "2/3", 0.0585], ["Se", "2d", "1/3", "2/3", 0.7958]], "relaxed_in": "r²SCAN+rVV10", "starting_structure": "a calculated one from the Materials Project"}, "ground_state": {"method": "r²SCAN+rVV10", "program": "dft", "energy_above_hull_meV_per_atom": 5, "magnetic_order": "none"}, "notes_on_the_results": {"notes": ["The lowest value by direction isn't settled, since much of it is tunnelling between modes, which this method overestimates across weakly bound layers or chains. So only the highest counts as a value.", "In r²SCAN+rVV10 the crystal has no gap, or one of under 0.1 eV. Heat that electrons carry, which is most of a good metal's, is left out, and so is their scattering of phonons. In our test, InAs, InSb and black phosphorus, whose calculated gaps are under 0.1 eV, came within 13% of their measured conductivities. Cu, TiC and θ-TaN came within 15% of the lattice's part in published calculations that have that scattering, but W was 4 times as high. Al was about 2 to 3.5 times as high as published even without it. TiN, HfN, TaC and NbC, which were checked for their high values, were 4 to 9 times as high as published lattice parts.", "The conductivity would be 15% higher without four-phonon scattering, and 5% lower in the relaxation-time approximation.", "Our own correction for the longest sound waves, which phono3py's mesh samples poorly, gives 7% of the conductivity.", "A separate calculation of its harmonic spectrum, by frozen waves, found no imaginary mode at its own wavevectors.", "The remaining notes are on the crystal's structure and ground state.", "Learned potentials relaxed some other structures of this formula and put them higher, and DFT didn't calculate them, so one may still be lower.", "The ground state's bands, in r²SCAN+rVV10, touch or overlap only slightly, and that functional can close a real gap."]}, "run_times": {"this_property": ["Drawing of randomly displaced supercells: 1 s on 4 vCPUs (AMD EPYC).", "r²SCAN+rVV10 single point, 94 runs: from 20 s (36 atoms, 16 k-points) to 1.8 min (60 atoms, 32 k-points) on 16 vCPUs, summing to 68 min.", "phono3py and FourPhonon, phonon Boltzmann transport with three-phonon scattering and randomly sampled four-phonon processes, after a fit of force constants to given forces (12 atoms, 675 three-phonon q-points): 4.8 min on 16 vCPUs (AMD EPYC).", "Together these used 19 vCPU-hours."]}}